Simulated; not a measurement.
{"formula": "FeHfTaO6", "space_group": "P4_2nm", "property": "a calculation that gave no result", "of": {"calculation": "magnetocrystalline anisotropy", "settings": {"functional": "r2SCAN", "self-consistent": false}}, "method": {"name": "magnetocrystalline anisotropy, for the crystal as relaxed in r²SCAN+U (U = 2.5 eV on Fe)", "program": "dft"}, "notes": ["The remaining notes are on the crystal's structure and ground state.", "In our tests on oxides, the gap in r²SCAN with a U missed measured ones by 0.5 eV on average, and was about as often too wide as too narrow.", "r²SCAN+U can choose the wrong magnetic order, or give one to a crystal that really has none."], "structure": {"cell": {"a": 4.739, "c": 9.316}, "sites": [["Fe", "2a", 0, 0, 0], ["Hf", "2a", 0, 0, 0.3317], ["Ta", "2a", 0, 0, 0.6661], ["O", "4c", 0.1908, 0.1908, 0.8303], ["O", "4c", 0.1962, 0.1962, 0.5076], ["O", "4c", 0.2021, 0.2021, 0.1643]], "relaxed_in": "r²SCAN+U (U = 2.5 eV on Fe)", "starting_structure": "a calculated one from the Alexandria database"}, "ground_state": {"method": "r²SCAN+U", "program": "dft", "energy_above_hull_meV_per_atom": 32, "magnetic_order": "antiferromagnetic"}, "notes_on_the_results": {"notes": ["The anisotropy is not settled, since the spins' response to spin–orbit coupling comes out unstable. An unstable response may be the method's fault, or the calculated collinear order may be no minimum."]}, "run_times": {"this_calculation": ["r²SCAN single point with force-theorem magnetic anisotropy, stopped by an error, 3 runs (36 atoms, 45 k-points, spin-polarised): 1.9 to 6.3 min each on 16 vCPUs, summing to 13 min."]}}